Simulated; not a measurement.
{"formula": "KNa2P3O9", "space_group": "P-1", "property": "doping limits", "method": {"name": "r²SCAN supercells of the charged native defects, at one k-point, corrected for their size, and set against HSE06's band edges", "program": "VASP 6.6.1, with our DFT code for the band edges and the permittivity, and pydefect 0.10.1 for the correction", "known_error": "Where two crystals' limits differed by 0.75 eV or more, the one with the lower value had reached the higher measured carrier density in 26 of 26 p-type pairs, mostly against three oxides, and 36 of 47 n-type ones, and in wide gaps the limits can be too hopeful by 0.7 eV or more."}, "notes": ["A limit is the Fermi level at which the first of these native defects costs nothing, and says nothing of whether a dopant dissolves or is shallow.", "The remaining notes are on the crystal's structure and ground state.", "The gap in r²SCAN is typically 20 to 30% too narrow, by our tests."], "caution": "Some of these results are doubtful; see the notes after them.", "values": {"host_band_gap_eV": 7.16, "p_type_limit_above_valence_band_eV": null, "n_type_limit_below_conduction_band_eV": null, "growth_for_these_limits": "the best for each doping"}, "structure": {"cell": {"a": 6.728, "b": 6.878, "c": 9.449, "alpha": 86.91, "beta": 70.04, "gamma": 75.55}, "sites": [["K", "2i", 0.1588, 0.4648, 0.1628], ["Na", "2i", 0.2274, 0.9273, 0.8294], ["Na", "2i", 0.2851, 0.2166, 0.4869], ["P", "2i", 0.237, 0.7448, 0.4763], ["P", "2i", 0.2931, 0.9547, 0.1942], ["P", "2i", 0.3746, 0.3877, 0.7811], ["O", "2i", 0.0623, 0.6496, 0.5671], ["O", "2i", 0.1492, 0.8723, 0.3503], ["O", "2i", 0.1576, 0.0042, 0.0963], ["O", "2i", 0.248, 0.2659, 0.7386], ["O", "2i", 0.2583, 0.5785, 0.8697], ["O", "2i", 0.3326, 0.867, 0.548], ["O", "2i", 0.3943, 0.1067, 0.2294], ["O", "2i", 0.4317, 0.5682, 0.3662], ["O", "2i", 0.479, 0.7483, 0.1264]], "relaxed_in": "r²SCAN", "starting_structure": "a measured one from the Crystallography Open Database"}, "ground_state": {"method": "r²SCAN", "program": "our DFT code", "energy_above_hull_meV_per_atom": 1, "magnetic_order": "none"}, "notes_on_the_results": {"notes": ["The limits are from vacancies of K, Na, P and O; the vacancy of a whole P₃O₉ ion; interstitial K, Na, P and O; the antisites O on K, O on Na, O on P, K on O, Na on O, P on O and P on Na. Of the sites of O, only three were calculated. Net charges are in brackets, with any spin. With its electrons paired, each is taken at its usual charges, or, if it has none, at growing charges of both signs, up to one that is too great for it, and beyond 4 only as far as its ions' full charges lead. Unpaired electrons are tried where one of those states has a level for them. A listed state needn't be the defect's stable one anywhere in the gap, and at a high charge may include carriers that the host traps beside it. No molecular ion was calculated as an interstitial. The supercell has 90 atoms, and its images lie 10.8 Å apart. There, at one mean-value k-point, away from Γ, VASP relaxed 164 defect structures with PBEsol, and then, with r²SCAN, each defect's best at each charge that it held. A relaxation stops, often at its first step in the second functional, once it is predicted to gain under 4 meV more in the first or 8 meV in the second, and that gain is counted. One that runs out of steps may have up to 50 meV left. The size correction (after Kumagai and Oba) uses a static permittivity of 5.4 to 6.7 by axis.", "Aligned by the mean electrostatic potential, HSE06's valence-band top lies 0.84 eV below r²SCAN's, and its conduction-band bottom 0.29 eV above r²SCAN's, whose gap is 6.02 eV with the supercell's settings. HSE06 can make a gap this wide too narrow, and both limits too hopeful. In our tests the limits were up to 0.7 eV too hopeful in main-group oxides and nitrides, and the gaps fell shortest in salts, while those of titanates and a tantalate were about right. The chemical potentials are bounded by the crystal's competing phases, calculated in our DFT code with r²SCAN at 0 K, and by O₂ at 1000 K and 1 bar, with free energies from CODATA and the NIST-JANAF tables. Any lower form of its own formula is ignored. These energies put the crystal 1 meV per atom above its competing phases of other formulas, which is within the functional's error, so it is taken as level with them, which narrows the chemical potentials' range or fixes them.", "p-type limit: not settled, since the whole cell rearranged around one form of the O vacancy (2+), one form of K on O (3+), Na on O (3+) and one form of P on Na (4+), which might pin first. The structures that did settle put it at 0.80 eV or more, counted from the valence-band top into the gap. With the Fermi level at that value, interstitial Na (+) costs nothing. This is with chemical potentials, counted from the elements at 0 K, of −4.23 eV for K, −3.99 eV for Na, −4.74 eV for P and −1.10 eV for O, in equilibrium with O₂ gas at 1000 K and 1 bar, solid NaPO₃ from the Materials Project, solid KNaP₂O₆ (structure by analogy) and solid K₂P₄O₁₁ from our own calculations. The limit depends on how stable solid KNaP₂O₆ and solid K₂P₄O₁₁ really are, for which only a predicted structure was used.", "In that growth, with the Fermi level at the valence-band top, the formation energies, in the order in which the donors would pin it, are −0.80 eV for interstitial Na (+), −2.17 eV for the P₃O₉ vacancy (3+), −0.47 eV for the O vacancy (2+), −0.93 eV for P on Na (4+), −0.14 eV for P on Na (3+, spin 1/2), 0.39 eV for interstitial K (+), 1.85 eV for K on O (3+), 1.82 eV for K on O (2+, spin 1/2), 3.32 eV for P on O (3+), 2.22 eV for Na on O (2+, spin 1/2), 1.16 eV for the O vacancy (+, spin 1/2), 2.46 eV for the P₃O₉ vacancy (2+, spin 1/2), 5.35 eV for P on O (2+, spin 1/2), 2.77 eV for Na on O (+), 3.13 eV for O on K (+), 3.38 eV for K on O (+), 3.50 eV for O on Na (+), 6.88 eV for P on O (+) and 6.90 eV for O on P (+, spin 1). Where a defect costs more at a greater charge, by these energies it never takes that charge with the Fermi level in the gap. For interstitial P (5+) and P on O (5+) there is only a rough estimate from PBEsol, by which each would pin the Fermi level later. Interstitial Na (+) has 4 O at 2.15 to 2.20 Å.", "n-type limit: not settled, since a calculation gave no energy for interstitial O (2−), which might pin first. The structures that did settle put it at 2.27 eV or more, counted from the conduction-band bottom into the gap. With the Fermi level at that value, the K vacancy (−) costs nothing. This is with chemical potentials, counted from the elements at 0 K, of −2.35 eV for K, −2.12 eV for Na, 0.00 eV for P and −3.31 eV for O, in equilibrium with elemental P, solid NaPO₃ from the Materials Project, solid KNaP₂O₆ (structure by analogy) and solid K₂Na₃P₃O₁₀ from the Materials Project. The limit depends on how stable solid KNaP₂O₆ really is, for which only a predicted structure was used.", "In that growth, with the Fermi level at the conduction-band bottom, the formation energies, in the order in which the acceptors would pin it, are −2.27 eV for the K vacancy (−), −1.98 eV for the Na vacancy (−), −4.65 eV for O on K (3−), −0.91 eV for P on O (−), −1.39 eV for O on K (2−, spin 1/2), 0.20 eV for Na on O (3−), 2.81 eV for the P vacancy (4−, spin 1/2), 1.51 eV for Na on O (2−, spin 1/2), 4.11 eV for the P vacancy (5−), 1.33 eV for Na on O (−), 5.28 eV for O on P (3−), 6.21 eV for O on P (2−, spin 1/2), 3.15 eV for O on K (−), 3.24 eV for K on O (−), 4.55 eV for O on Na (−) and 9.95 eV for O on P (−). Where a defect costs more at a greater charge, by these energies it never takes that charge with the Fermi level in the gap. For a lower form of the P vacancy (5−), a lower form of O on K (2−, spin 1/2), a lower form of O on Na (−), O on Na (3−), a lower form of O on P (3−), O on P (5−), O on P (7−), K on O (3−) and a lower form of Na on O (3−) there is only a rough estimate from PBEsol, by which each would pin the Fermi level later. Around the K vacancy (−), its 7 nearest O (at first 2.67 to 3.17 Å away) move about 0.05 Å outwards.", "The O vacancy (3+), O on K (3+), O on K (2+), O on Na (3+), O on Na (2+), O on P (3+), O on P (2+), P on O (7+) and P on O (6+) are left out, since each doesn't hold that charge here, and takes electrons from the valence band or from distant atoms. P on O (3−) and P on O (2−) are left out, since each doesn't hold that charge here, and gives electrons to the conduction band or to distant atoms. Whether a defect holds a charge was tested only in PBEsol or r²SCAN, so a state that is left out might be held with the Fermi level between r²SCAN's band edge and HSE06's. One of the runs for each of O on P (+, spin 1), O on Na (−), O on Na (3−), O on P (−), O on P (5−) and O on P (7−) gave no usable energy, so a cheaper form may have been missed."]}, "run_times": {"this_property": ["Our DFT code, r²SCAN single point (30 atoms, 24 k-points): 23 s on 4 vCPUs (AMD EPYC).", "Our DFT code, HSE06 single point with band energies (30 atoms, 18 k-points, bands at 3 k-points): 2.1 min on 16 vCPUs (AMD EPYC).", "Our DFT code, r²SCAN single point with band energies (30 atoms, 60 k-points, bands at 4 k-points): 13 s on 16 vCPUs (AMD EPYC).", "Our DFT code, r²SCAN DFPT Γ-point phonons, permittivity and Born charges with their ground state (30 atoms, 24 k-points, further k-points of its own for the field's response): 87 s on 16 vCPUs (AMD EPYC).", "pydefect, finite-size charge corrections, 190 runs: 2 to 4 s each on 4 vCPUs, summing to 7.3 min.", "Our DFT code, r²SCAN DFPT permittivity and Born charges with their ground state (30 atoms, 24 k-points, further k-points of its own for the field's response): 16 s on 16 vCPUs (AMD EPYC).", "Our DFT code, RPA@r²SCAN dielectric matrix at one q-point with its ground state (30 atoms, 2 k-points, 1,659 empty bands, 150 eV screening cutoff): 50 s on 16 vCPUs (AMD EPYC).", "Our DFT code, DD-RSH-CAM single point (30 atoms, 18 k-points): 79 s on 16 vCPUs (AMD EPYC).", "Our DFT code, DD-RSH-CAM's screened stand-in single point with band energies (30 atoms, 18 k-points, bands at 3 k-points): 3.0 min on 16 vCPUs (AMD EPYC).", "Its runs, timed or not, include those on the perfect crystal, and any on an element, but not those behind its hull of competing phases."]}}